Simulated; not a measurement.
{"material": "amorphous SiO₂/largely crystalline HfO₂ with an oxide layer of In, at 10.9×10¹⁴ cations/cm²", "family": "thinner and thicker dipole layers between amorphous silica and largely crystalline hafnia", "design": {"dopant": "In", "codopant": null, "share": 50, "cations": 12}, "added_cations_1e14_per_cm2": {"In": 10.88}, "method": "Learned potentials made this structure. NEP89 quenched the two films, and PET-MAD relaxed them, and then, with every mass set to 25 u, melted the middle of the stack at 5000 K, held it at 3200 K for 4.5 ps, cooled it to 1400 K in 9 ps and then to 100 K, and relaxed it. r²SCAN at 500 eV (PAW, Γ point, dipole correction) then relaxed it for up to 12 steps, towards 0.12 eV/Å. Atoms tagged 0 stayed where the potentials put them, and those tagged 2 moved as one body. The undoped stacks' and crystalline oxides' values were calculated beforehand in the DFT code, with the same PAW files. A threshold shift is the vacuum step of a blank, which is the same stack with a layer of HfO₂, less this stack's. The blank's layer has as many cations as this one. What HSE06 adds to the blank is taken from a blank with eight. No cell was tested for whether bonds still join the silica to the hafnia.", "check_against_measurements": "At this dose the method failed its check. With La, Al and Y, mean shifts from the blank were 0.37 V off, where predicting no shift gives 0.29, though the three came out in the measured order. From the stack with no layer, which wasn't the check's zero, they were 0.20 V off. The measured values were interpolated or scaled from other doses, and the other elements and quantities are unchecked at this one. No measured shift was compared for In.", "limits": "There is no silicon channel, gate metal or fixed charge, and the layer was put at the interface by hand. The potentials have no explicit long-range electrostatics. PET-MAD's energies favour large dipoles more than r²SCAN's do, so it probably exaggerates differences between layers. The slab's free faces can set its gap. The melt's height is fixed by an assumed volume for each oxide, which the added thickness mostly repeats.", "note": "This is one small glass. Its step scatters from glass to glass by 0.6 to 1.2 V, depending on the layer, so only the mean of many is a prediction. A state's shares are as the DFT code divides it among the atoms, and another division would give other shares.", "zero_of_the_shifts": "The blank only adds HfO₂ to HfO₂, which should shift nothing, yet its vacuum step lies 0.41 ± 0.05 V from that of the stack with no layer, for an unknown cause. So the zero of these shifts is unsure by about that much, and those from the blank were mostly more negative than the measured ones. This layer's mean shift is negative from the blank and positive from the stack with no layer, so the calculation doesn't show which way it moves a threshold.", "threshold_shift_of_all_cells_V": {"mean": -0.212, "standard_error": 0.07, "cells": 126, "mean_from_the_stack_with_no_layer": 0.197}, "r2SCAN": {"vacuum_step_hafnia_less_silica_eV": 0.33, "slab_gap_eV": 2.168, "highest_filled_state_shares": {"O": 0.94, "Si": 0.0, "Hf": 0.05, "In": 0.0}, "lowest_empty_state_shares": {"O": 0.58, "Si": 0.04, "Hf": 0.03, "In": 0.35}, "threshold_shift_V": -2.078, "largest_force_left_eV_per_angstrom": 0.093, "dopants": {"In": {"effective_coordination_number": 4.83, "oxygen_bond_angstrom": 2.132, "share_of_its_oxygens_on_Si": 0.41, "share_of_its_oxygens_on_Hf": 0.59}}, "Si_O_Si_bridges": 41, "oxygens_on_one_Si": 14, "O_O_bonds": 0}, "structure_from_the_learned_potentials": {"cell_angstrom": [10.5, 10.5, 30.0], "elements": "O Si O O O Si Si Si Si O O Si O O O O Si O O O O O O Si O Si O O O O O Si O O O O Si O O Si O O Si O Si Si O O O Si Si Si Si O Si Si O Si O O O Si Si O O O O O O O O O O Hf O O O Hf Hf Hf O O O Hf O O O O Hf Hf Hf Hf O Hf Hf O O O O O Hf Hf O O O Hf Hf Hf O O O O O O O Hf O O O O O O O Hf O O Hf Hf Hf O O Hf O O O O Hf O O O O O O Hf O O O In O In O O In O O O In O In O In In O O In In In O O O In O O In", "tags": "100111011111110000011000110101110111101010111000010100011101000001110001222211122121211111112122112221212221222211121112211212122111221122112212111111111111111111111111111111", "positions_angstrom": [[5.688, 7.438, 11.654], [4.524, 10.298, 5.814], [1.972, 4.996, 6.36], [3.231, 10.423, 9.981], [2.599, 5.871, 10.768], [2.465, 3.135, 12.535], [3.104, 3.962, 6.931], [10.212, 7.141, 12.288], [5.85, 8.932, 11.085], [1.096, 9.079, 9.57], [7.228, 4.805, 15.48], [0.305, 10.034, 13.324], [1.436, 9.639, 14.466], [7.534, 3.472, 10.759], [4.598, 0.019, 7.452], [3.506, 0.895, 5.151], [0.924, 6.164, 6.826], [7.426, 4.479, 6.208], [9.435, 8.549, 8.524], [10.024, 8.601, 12.982], [5.019, 9.753, 12.25], [1.912, 10.171, 6.756], [0.801, 6.593, 8.395], [9.848, 1.529, 6.159], [9.19, 6.04, 12.793], [8.213, 3.528, 15.152], [3.828, 8.836, 5.59], [8.021, 1.288, 12.027], [4.62, 3.964, 6.264], [0.914, 3.421, 12.783], [4.923, 4.978, 10.681], [0.15, 7.8, 9.271], [3.237, 8.404, 8.109], [6.115, 0.952, 10.231], [6.406, 5.402, 12.904], [10.072, 6.44, 15.427], [1.979, 9.622, 10.788], [7.57, 10.186, 7.408], [8.231, 3.38, 13.522], [2.565, 8.672, 6.635], [1.082, 10.423, 11.89], [9.697, 3.078, 6.565], [7.433, 2.781, 12.24], [3.729, 6.738, 13.254], [6.071, 5.885, 11.399], [2.15, 1.126, 6.034], [9.974, 0.565, 7.472], [9.91, 5.659, 6.442], [6.497, 2.114, 6.795], [3.45, 4.663, 10.071], [7.138, 0.727, 6.224], [7.574, 0.429, 10.745], [8.919, 4.444, 6.914], [8.658, 4.427, 8.532], [4.135, 9.626, 8.737], [7.352, 4.467, 9.474], [5.314, 8.924, 9.565], [2.636, 6.832, 12.102], [6.092, 4.233, 8.41], [2.631, 8.358, 11.55], [2.488, 2.455, 6.93], [8.942, 10.105, 8.29], [6.124, 3.7, 6.866], [1.508, 7.546, 6.152], [8.492, 1.073, 5.379], [7.209, 5.904, 10.237], [8.751, 0.421, 9.661], [10.225, 7.182, 10.689], [3.309, 4.565, 8.396], [6.03, 0.002, 5.278], [0.724, 1.404, 5.302], [3.022, 3.271, 10.917], [3.584, 2.65, 23.031], [5.334, 3.766, 23.312], [0.087, 5.176, 22.83], [5.328, 5.137, 24.781], [5.188, 5.468, 19.351], [7.183, 10.422, 20.467], [6.984, 4.926, 20.62], [7.087, 1.183, 24.422], [7.085, 10.426, 22.84], [6.869, 10.466, 16.343], [1.833, 10.387, 24.794], [5.851, 1.566, 17.174], [7.082, 7.9, 23.022], [8.856, 4.068, 21.096], [1.818, 9.257, 21.264], [2.046, 8.084, 17.223], [8.737, 7.71, 19.38], [3.89, 8.963, 17.309], [6.057, 5.402, 17.596], [3.391, 3.733, 16.569], [3.572, 5.177, 22.83], [0.319, 4.861, 20.589], [8.838, 3.765, 23.315], [8.831, 5.14, 24.782], [5.848, 2.682, 12.678], [8.962, 1.124, 20.551], [8.84, 10.387, 24.792], [5.335, 10.388, 24.795], [5.332, 9.018, 23.322], [3.626, 3.943, 20.262], [3.581, 10.426, 22.838], [7.429, 9.192, 18.825], [0.087, 2.65, 23.033], [3.578, 6.428, 24.416], [1.835, 3.767, 23.318], [3.471, 0.086, 20.671], [0.086, 10.428, 22.834], [0.08, 7.902, 23.026], [5.338, 2.33, 24.841], [1.827, 7.58, 24.845], [4.597, 2.347, 15.397], [5.41, 3.839, 21.263], [5.359, 9.828, 21.063], [3.586, 1.181, 24.422], [2.047, 5.928, 20.222], [8.737, 9.136, 21.143], [7.651, 6.736, 20.615], [1.837, 2.33, 24.849], [5.332, 7.578, 24.844], [10.194, 6.242, 19.066], [9.787, 1.358, 17.665], [7.079, 6.43, 24.411], [3.46, 9.074, 19.262], [7.077, 5.176, 22.826], [7.196, 8.562, 16.793], [8.832, 9.018, 23.318], [0.086, 1.179, 24.422], [0.011, 3.674, 18.86], [5.277, 3.458, 17.601], [0.03, 10.329, 20.703], [7.088, 2.651, 23.028], [8.828, 7.58, 24.842], [9.202, 9.025, 16.323], [7.848, 6.79, 17.64], [1.83, 9.018, 23.319], [3.58, 7.901, 23.031], [6.813, 1.359, 18.988], [3.019, 1.588, 12.87], [1.831, 5.138, 24.792], [8.836, 2.331, 24.848], [1.791, 3.645, 21.191], [0.08, 6.432, 24.415], [9.724, 3.831, 15.628], [3.895, 1.947, 20.27], [9.831, 0.584, 14.021], [1.239, 2.023, 18.152], [7.4, 9.349, 11.152], [10.358, 5.165, 17.261], [7.598, 2.285, 15.944], [4.02, 9.47, 15.255], [0.55, 8.258, 15.846], [2.065, 2.06, 16.223], [5.378, 7.671, 17.238], [4.64, 5.251, 15.958], [8.64, 2.551, 19.05], [1.177, 6.551, 12.84], [5.2, 4.18, 14.175], [4.273, 0.426, 17.474], [1.799, 7.796, 19.497], [0.739, 4.792, 14.321], [10.493, 8.86, 19.31], [1.507, 0.828, 19.788], [4.647, 1.288, 11.604], [4.917, 8.265, 13.872], [7.999, 6.404, 14.348], [2.755, 3.612, 18.445], [7.554, 4.332, 18.702], [3.21, 4.141, 13.557], [8.98, 0.6, 15.925], [1.691, 4.891, 16.183], [6.762, 7.94, 14.792], [3.096, 0.809, 14.963]]}, "structure_after_r2SCAN": {"cell_angstrom": [10.5, 10.5, 30.0], "elements": "O Si O O O Si Si Si Si O O Si O O O O Si O O O O O O Si O Si O O O O O Si O O O O Si O O Si O O Si O Si Si O O O Si Si Si Si O Si Si O Si O O O Si Si O O O O O O O O O O Hf O O O Hf Hf Hf O O O Hf O O O O Hf Hf Hf Hf O Hf Hf O O O O O Hf Hf O O O Hf Hf Hf O O O O O O O Hf O O O O O O O Hf O O Hf Hf Hf O O Hf O O O O Hf O O O O O O Hf O O O In O In O O In O O O In O In O In In O O In In In O O O In O O In", "tags": "100111011111110000011000110101110111101010111000010100011101000001110001222211122121211111112122112221212221222211121112211212122111221122112212111111111111111111111111111111", "positions_angstrom": [[5.703, 7.415, 11.587], [4.524, 10.298, 5.814], [1.972, 4.996, 6.36], [3.227, 10.399, 9.965], [2.496, 5.819, 10.678], [2.351, 3.003, 12.375], [3.104, 3.962, 6.931], [10.159, 7.064, 12.226], [5.872, 8.896, 10.995], [1.12, 9.053, 9.507], [7.12, 4.676, 15.333], [0.197, 9.969, 13.218], [1.295, 9.607, 14.383], [7.529, 3.401, 10.668], [4.598, 0.019, 7.452], [3.506, 0.895, 5.151], [0.924, 6.164, 6.826], [7.426, 4.479, 6.208], [9.435, 8.549, 8.524], [9.94, 8.516, 12.909], [5.048, 9.725, 12.138], [1.912, 10.171, 6.756], [0.801, 6.593, 8.395], [9.848, 1.529, 6.159], [9.155, 5.92, 12.656], [8.094, 3.404, 15.016], [3.828, 8.836, 5.59], [7.876, 1.211, 11.978], [4.62, 3.964, 6.264], [0.79, 3.308, 12.525], [4.862, 4.984, 10.637], [0.147, 7.795, 9.252], [3.237, 8.404, 8.109], [6.079, 0.882, 10.095], [6.372, 5.33, 12.811], [9.973, 6.297, 15.228], [1.964, 9.576, 10.755], [7.57, 10.186, 7.408], [8.15, 3.322, 13.389], [2.565, 8.672, 6.635], [0.997, 10.34, 11.798], [9.697, 3.078, 6.565], [7.35, 2.723, 12.135], [3.737, 6.55, 13.068], [6.031, 5.854, 11.339], [2.15, 1.126, 6.034], [9.974, 0.565, 7.472], [9.91, 5.659, 6.442], [6.497, 2.114, 6.795], [3.4, 4.631, 10.042], [7.138, 0.727, 6.224], [7.529, 0.393, 10.653], [8.919, 4.444, 6.914], [8.658, 4.427, 8.532], [4.135, 9.626, 8.737], [7.35, 4.449, 9.452], [5.312, 8.856, 9.488], [2.576, 6.757, 12.014], [6.092, 4.233, 8.41], [2.62, 8.307, 11.508], [2.488, 2.455, 6.93], [8.942, 10.105, 8.29], [6.124, 3.7, 6.866], [1.508, 7.546, 6.152], [8.492, 1.073, 5.379], [7.188, 5.876, 10.202], [8.763, 0.454, 9.638], [10.205, 7.155, 10.637], [3.309, 4.565, 8.396], [6.03, 0.002, 5.278], [0.724, 1.404, 5.302], [2.988, 3.211, 10.8], [3.481, 2.338, 22.632], [5.232, 3.454, 22.914], [-0.015, 4.864, 22.432], [5.225, 4.825, 24.382], [5.136, 5.329, 19.07], [7.084, 10.212, 20.152], [6.888, 4.7, 20.266], [6.984, 0.871, 24.023], [6.982, 10.115, 22.441], [6.692, 10.328, 16.062], [1.73, 10.075, 24.395], [5.677, 1.418, 16.932], [6.979, 7.588, 22.624], [8.747, 3.761, 20.703], [1.701, 8.977, 20.866], [1.977, 7.807, 16.908], [8.658, 7.518, 19.052], [3.763, 8.747, 16.982], [5.964, 5.258, 17.3], [3.244, 3.614, 16.271], [3.47, 4.865, 22.432], [0.239, 4.622, 20.271], [8.735, 3.453, 22.916], [8.728, 4.828, 24.384], [5.753, 2.668, 12.494], [8.872, 0.879, 20.215], [8.737, 10.076, 24.393], [5.232, 10.076, 24.396], [5.229, 8.706, 22.924], [3.532, 3.729, 19.941], [3.478, 10.114, 22.44], [7.326, 9.001, 18.515], [-0.016, 2.338, 22.634], [3.475, 6.116, 24.017], [1.732, 3.456, 22.92], [3.374, -0.137, 20.308], [-0.017, 10.116, 22.436], [-0.022, 7.59, 22.627], [5.235, 2.018, 24.443], [1.724, 7.268, 24.447], [4.501, 2.219, 15.128], [5.331, 3.549, 20.866], [5.252, 9.591, 20.663], [3.483, 0.869, 24.023], [1.99, 5.667, 19.905], [8.664, 8.883, 20.756], [7.647, 6.474, 20.279], [1.734, 2.018, 24.45], [5.23, 7.266, 24.445], [10.153, 6.072, 18.808], [9.689, 1.151, 17.401], [6.977, 6.119, 24.012], [3.369, 8.849, 18.913], [6.974, 4.864, 22.428], [7.081, 8.439, 16.531], [8.73, 8.706, 22.92], [-0.016, 0.867, 24.024], [-0.09, 3.483, 18.533], [5.133, 3.319, 17.33], [-0.066, 10.089, 20.312], [6.986, 2.339, 22.629], [8.725, 7.268, 24.444], [9.059, 8.893, 16.021], [7.786, 6.636, 17.285], [1.728, 8.706, 22.92], [3.477, 7.589, 22.633], [6.676, 1.17, 18.701], [2.924, 1.471, 12.683], [1.728, 4.826, 24.394], [8.733, 2.019, 24.45], [1.677, 3.358, 20.806], [-0.022, 6.12, 24.017], [9.619, 3.675, 15.442], [3.787, 1.714, 19.863], [9.692, 0.538, 13.811], [1.141, 1.851, 17.848], [7.423, 9.297, 11.006], [10.256, 5.006, 17.021], [7.46, 2.153, 15.763], [3.879, 9.267, 14.948], [0.409, 8.132, 15.679], [1.912, 1.971, 15.895], [5.286, 7.502, 16.92], [4.517, 5.151, 15.707], [8.538, 2.359, 18.767], [1.135, 6.51, 12.777], [5.072, 4.115, 13.967], [4.05, 0.264, 17.084], [1.704, 7.539, 19.169], [0.603, 4.632, 14.098], [10.414, 8.663, 18.865], [1.416, 0.593, 19.43], [4.598, 1.221, 11.487], [4.908, 8.11, 13.672], [7.987, 6.267, 14.261], [2.632, 3.46, 18.13], [7.476, 4.152, 18.334], [3.041, 4.001, 13.444], [8.814, 0.466, 15.685], [1.575, 4.784, 15.924], [6.747, 7.833, 14.526], [3.031, 0.652, 14.794]]}, "run_times": ["melt and quench of 2 cells with the learned potential PET-MAD, 64 runs (174 atoms): 3,226 to 5,689 s each on 4 vCPUs (AMD EPYC, Intel Xeon).", "r²SCAN relaxation, 127 runs (174 atoms): 132 to 1,174 s each on 16 vCPUs (AMD EPYC, Intel Xeon).", "HSE06 single point, 4 runs (174 atoms): 539 to 1,012 s each on 16 vCPUs (AMD EPYC, Intel Xeon)."]}